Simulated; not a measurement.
{"material": "amorphous Mg₁O₀.₈₆N₀.₁ on Si", "family": "amorphous insulators on silicon, germanium and other cubic channels", "design": {"channel": "Si", "host": "Mg", "guest": null, "share": 0.3, "nitrogen": 0.1}, "what": "band alignment of amorphous Mg₁O₀.₈₆N₀.₁ and Si(001), as the mean of 10 stacks", "method": "A stack is periodic, with two abrupt interfaces on Si(001), and has no native oxide, interlayer, hydrogen or fixed charge. The insulator has just enough extra anions to take the electrons of the faces' cut bonds. The insulator was melted and quenched between the faces by the learned potential PET-MAD, with every mass set to 25 u, under restraints that keep the channel whole, its back bonds free of anions, the anions apart and the film unpolarised. Then r²SCAN relaxed it for up to about eight steps at one k-point, with the channel's inner planes held, and lined up the two sides by the potentials at their atoms. The insulator's edges are medians over 6 cells of the glass alone, which PET-MAD quenched and r²SCAN relaxed. They are from PBE0 with 1/ε∞ of exact exchange, in one snapshot of PET-MAD's zero-point and 300 K vibrations. The channel's edges are HSE06's at r²SCAN's lattice, with the valence edge raised as spin–orbit coupling raises r²SCAN's. The code is our DFT code, but for the channel's lattice and spin–orbit shift and the glass's ε∞, which are VASP's. The optical permittivity is from r²SCAN in VASP.", "check_against_measurements": {"summary": "This method failed its check, against internal photoemission from one group on 12 channels and photoemission from seven groups on silicon. Between channels, a change in the insulator's conduction edge over the channel's valence edge was 0.68 eV off (root mean square), where 0.5 was allowed and predicting no change gives 0.70. A change of insulator was 0.69 eV off for electrons, against 0.64, and 0.87 for holes, against 0.92. Without silica, both were about twice as far off as predicting no change. Against internal photoemission, the conduction edges of insulators other than silica lay 0.5 eV too low on silicon, on average, and 0.5 eV too high on germanium. Barriers for holes were 0.7 eV too high on average, and Al₂O₃'s and HfO₂'s on silicon 0.9 to 2.3 eV too high. Nine of the alloy channels weren't compared, SiGe among them. The channel's gap, which the barrier for electrons subtracts, is unchecked, as are the density, the permittivity and the bonds.", "properties": {}}, "caveats": ["The potential feels no long-range field, and it sets where the ions near the interface end up, and so the interface's dipole. Melting eight pairs again in r²SCAN moved their mean barriers by up to 0.7 eV, and the standard errors leave that out.", "A stack has a gap if r²SCAN gives it over 0.3 eV at its one k-point. The others are averaged in, and the mean is unsound if they are the majority.", "By our own rule, a cell is partly crystallised if its cations' strongest Bragg peak is over half a perfect crystal's. Glassy ones have 0.15 to 0.4 of it, and some lie between.", "The hybrid's gaps of these glasses can miss those of real films by about 2 eV either way. Silica's is 9.9 eV against a measured 8.9 (Afanas'ev and Stesmans, 2000)."], "against_photoemission": "This very pair wasn't compared. In the check's MgO on Si, the insulator's conduction edge over the channel's valence edge is 0.80 eV below one group's measured value, and the barrier for holes is 0.31 eV above what follows from that group's gap of the insulator. Nitrogen moves the valence edge, and this design may miss by another amount.", "percent_of_stacks_with_a_gap": 100.0, "channel_gap_ev": 1.117, "values": {"electron_barrier_ev": 0.842, "hole_barrier_ev": 2.226, "insulator_gap_ev": 4.185, "density_g_cm3": 2.93, "optical_permittivity": 3.139}, "standard_errors_of_sampling": {"electron_barrier_ev": 0.105, "hole_barrier_ev": 0.165, "insulator_gap_ev": 0.167, "density_g_cm3": 0.087, "optical_permittivity": 0.026}, "standard_deviation_between_stacks_ev": 0.262, "with_the_glass_edges_from": {"r2scan": {"electron_barrier_ev": 0.316, "hole_barrier_ev": 0.944}, "hse06": {"electron_barrier_ev": 0.421, "hole_barrier_ev": 1.61}, "dielectric_dependent_pbe0_at_rest": {"electron_barrier_ev": 0.931, "hole_barrier_ev": 2.405}}, "partly_crystallised_but_counted_with_the_rest": {"stacks": "0 of 10", "cells_of_the_glass": "1 of 6"}, "definitions": "The barrier for holes is the channel's valence edge less the insulator's, and that for electrons is the insulator's conduction edge less the channel's. By our own rule, the glass's valence edge passes over one filled level for every 20 anions, which in oxides usually puts it 0.2 to 0.7 eV under the highest, and with nitrogen can put it further. Its conduction edge passes over up to as many empty levels that are spread over fewer than ten atoms.", "run_times": ["r²SCAN and HSE06 on the channel's crystal in our DFT code (8 atoms): 26 s on 16 vCPUs (Intel Xeon).", "melt, quench and vibrations of the glass with PET-MAD, 6 runs (133 atoms): 2,557 to 3,021 s each on 4 vCPUs (AMD EPYC).", "r²SCAN relaxation of the glass in our DFT code, 6 runs (133 atoms): 213 to 528 s each on 16 vCPUs (AMD EPYC).", "levels of the glass in our DFT code, once with HSE06 and twice with dielectric-dependent PBE0, 6 runs (133 atoms): 305 to 602 s each on 16 vCPUs (AMD EPYC).", "melt and quench of the insulator on the channel with PET-MAD, 10 runs (252 atoms): 583 to 1,284 s each on 16 vCPUs (AMD EPYC, Intel Xeon).", "r²SCAN relaxation of the stack in our DFT code, 10 runs (252 atoms): 87 to 250 s each on 16 vCPUs (AMD EPYC, Intel Xeon)."]}